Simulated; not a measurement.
{"formula": "Pd(IO3)2", "space_group": "Pbca", "property": "point defect", "of": {"defect": "N on O's site", "site": ["O", "8c", 0.1178, 0.6764, 0.6054]}, "method": {"name": "HSE06 supercell at one k-point, with the atoms held where r²SCAN+rVV10 left them after a search in PBEsol, and corrected for its size", "program": "VASP 6.6.1, with our DFT code for the band gap and the permittivities, and pydefect 0.10.1 for the correction"}, "notes": ["Only the nearest neighbours are listed, so longer bonds may be left out.", "In such a compound of Pd, HSE06's gap may be too wide as well as too narrow, and the levels' depths err with it.", "The remaining notes are on the crystal's structure and ground state.", "In our tests on compounds of Rh, Ir, Pd, Pt or Au with oxygen or a halogen, the gap in r²SCAN+rVV10 was typically 30 to 50% narrower than HSE06's, which may itself be too wide."], "caution": "Some of these results are doubtful; see the notes after them.", "values": {"host_band_gap_eV": 2.85, "stable_charges": [1, 0, -1], "transition_levels": [{"charges": "+1/0", "above_valence_band_eV": 0.24, "below_conduction_band_eV": 2.61}, {"charges": "0/-1", "above_valence_band_eV": 1.47, "below_conduction_band_eV": 1.38}]}, "structure": {"cell": {"a": 5.858, "b": 5.947, "c": 14.876}, "sites": [["Pd", "4a", 0, 0, 0], ["I", "8c", 0.0355, 0.076, 0.3482], ["O", "8c", 0.1178, 0.6764, 0.6054], ["O", "8c", 0.1849, -0.0138, 0.4495], ["O", "8c", 0.2429, 0.7216, 0.2853]], "relaxed_in": "r²SCAN+rVV10", "starting_structure": "a measured one from the Crystallography Open Database"}, "ground_state": {"method": "r²SCAN+rVV10", "program": "our DFT code", "energy_above_hull_meV_per_atom": 7, "magnetic_order": "none"}, "notes_on_the_results": {"notes": ["Charges from +1 to −1 were calculated, in a supercell of 144 atoms whose images lie 11.9 Å apart. There, at one mean-value k-point, away from Γ, VASP relaxed twelve defect structures with PBEsol, and then, with r²SCAN+rVV10, the best at each charge that the defect held. A relaxation stops, often at its first step in the second functional, once it is predicted to gain under 4 meV more in the first or 8 meV in the second, and that gain is counted. One that runs out of steps may have up to 50 meV left. The size correction (after Kumagai and Oba) uses a static permittivity of 8.5 to 9.7 by axis. Of three sites it is on the one that is lowest at a charge of −1, by 0.22 and 0.26 eV in PBEsol. Its other charges were started only there, and on another site its levels may differ.", "VASP then ran HSE06 on four of the defect's structures and on the perfect cell, with the atoms held. Those are the states that were stable in r²SCAN or might become so, and the hybrid hasn't tested any other charge. The valence-band top is the perfect cell's highest level, moved by r²SCAN's step from its k-point to the true top, and the gap of 2.9 eV is HSE06's by our DFT code. These values leave out spin–orbit coupling, which narrows the ground state's gap by 0.04 eV.", "As the Fermi level rises through the gap, the defect's charge goes from +1 to 0, then −1. (+1/0) lies 0.24 eV above the valence-band top and 2.61 eV below the conduction-band bottom. (0/−1) lies 1.47 eV above the valence-band top and 1.38 eV below the conduction-band bottom.", "Counting from the valence-band top, the study from r²SCAN+rVV10's energies, in the same gap, has (+1/−1) at 1.12 eV.", "At a charge of −1, it has 1 I at 1.87 Å and 1 Pd at 1.94 Å, where O had 1 I at 1.86 Å and 1 Pd at 2.01 Å. At a charge of 0, with one unpaired electron and 84% of the atoms' spin on one N and one Pd, it has 1 Pd at 1.89 Å and 1 I at 1.94 Å, where O had 1 I at 1.86 Å and 1 Pd at 2.01 Å. At a charge of +1, it has 1 O at 1.21 Å and 1 Pd at 1.87 Å, where O had 1 I at 1.86 Å and 1 Pd at 2.01 Å (of which 1 I is now 2.43 Å away), and lies 0.4 Å off the site, and one O atom has moved 2.2 Å towards the defect's site.", "At a charge of +1, HSE06 leaves a force of 2.0 eV/Å, net of any in the perfect cell, on an atom, so that state might gain up to some tenths of an eV by relaxing."], "on_the_method": {"known_error": "Only two deep acceptors' levels were checked, which were 0.06 and 0.13 eV deeper than measured."}}, "run_times": {"this_property": ["Our DFT code, r²SCAN single point (36 atoms, 18 k-points): 19 s on 4 vCPUs (AMD EPYC).", "Our DFT code, r²SCAN single point (36 atoms, 80 k-points): 33 s on 16 vCPUs (Intel Xeon).", "Our DFT code, r²SCAN single point with band energies, 3 runs (36 atoms, 18 k-points): from 10 s (bands at 10 k-points) to 27 s (bands at 50 k-points) on 16 vCPUs, summing to 51 s.", "Our DFT code, HSE06 single point with band energies (36 atoms, 36 k-points, bands at 4 k-points): 7.5 min on 32 vCPUs (Intel Xeon).", "Our DFT code, r²SCAN single point with band energies (36 atoms, 36 k-points, bands at 4 k-points): 29 s on 16 vCPUs (Intel Xeon).", "Our DFT code, r²SCAN DFPT Γ-point phonons, permittivity and Born charges with their ground state (36 atoms, 32 k-points, further k-points of its own for the field's response): 3.0 min on 16 vCPUs (AMD EPYC).", "pydefect, finite-size charge corrections, 18 runs: 2 to 5 s each on 4 vCPUs (AMD EPYC), summing to 54 s.", "Its runs, timed or not, include those on the perfect crystal, and the semilocal search for the defect's structures."]}}